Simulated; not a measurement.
{"formula": "La2Ti3VO10", "space_group": "C222", "property": "Bader charges", "method": {"name": "r²SCAN+U (U = 1.4 eV on Ti and 1 eV on V), with Bader's analysis of the density", "program": "our DFT code", "known_error": "In our tests on over 100 crystals, our DFT code's and VASP's mean charges of an element differed by 0.01 e in the median, and by about 0.3 e at most, in perchlorates, where our DFT code's match a calculation with all the electrons."}, "notes": ["Sites are numbered by element in the order of the structure's list, and are given only where an element's atoms differ by 0.05 e or more.", "A Bader charge is not an oxidation state: in a salt it's usually smaller, and in an alloy it also counts how the atoms share the space.", "Our own script averages the atoms' charges, and gives any maximum of the density on a bond between two like atoms of a non-metal or metalloid to those atoms.", "Electrons between the atoms, as in an electride, count as an atom's unless the density has a maximum there.", "The remaining notes are on the crystal's structure and ground state.", "r²SCAN+U can choose the wrong magnetic order, or give one to a crystal that really has none.", "With a U, an order of the d orbitals can distort a crystal far more than it really does."], "caution": "The crystal's structure or ground state is in some doubt; see the notes after the results.", "structure": {"cell": {"a": 5.569, "b": 24.585, "c": 5.551}, "sites": [["La", "8l", 0.2499, 0.1646, 0.7521], ["Ti", "4k", 0.25, 0.25, 0.2479], ["Ti", "8l", 0.243, 0.0858, 0.2506], ["V", "2a", 0, 0, 0], ["V", "2c", 0.5, 0, 0.5], ["O", "4g", 0, 0.0871, 0], ["O", "4g", 0, 0.2595, 0], ["O", "4g", 0, 0.3931, 0], ["O", "4h", 0, 0.099, 0.5], ["O", "4h", 0, 0.2624, 0.5], ["O", "4h", 0, 0.406, 0.5], ["O", "8l", 0.1965, 0.1726, 0.2391], ["O", "8l", 0.2431, 0.488, 0.2533]], "relaxed_in": "r²SCAN+U (U = 1.4 eV on Ti and 1 eV on V)", "starting_structure": "a calculated one from the Alexandria database"}, "values": {"mean_charges_e": {"La": 2.16, "Ti": 2.3, "V": 1.81, "O": -1.3}, "charges_of_unlike_sites_e": {"V1": 1.73, "V2": 1.89, "O1": -1.31, "O2": -1.34, "O3": -1.31, "O4": -1.27, "O5": -1.36, "O6": -1.34, "O7": -1.35, "O8": -1.2}, "mean_basin_volumes_Å3": {"La": 17.5, "Ti": 6.9, "V": 8.7, "O": 12.6}}, "ground_state": {"method": "r²SCAN+U", "program": "our DFT code", "energy_above_hull_meV_per_atom": 68, "magnetic_order": "ferromagnetic", "kind_of_order_is_decided_in_this_method": false}, "notes_on_the_results": {"notes": ["The remaining notes are on the crystal's structure and ground state.", "The crystal's relaxation began in space group I-4m2 with 16 atoms in the primitive cell, and didn't keep that symmetry.", "The magnetic order is undecided, since an order that lay near or below parallel spins in rougher runs has no final run on this structure.", "The crystal comes out as a metal with its U, which suits insulators: a U favours moments, and an order of charges or orbitals that would open a gap can be missed."]}, "run_times": {"this_property": ["Our DFT code, r²SCAN+U single point with Bader charges (32 atoms, 256 k-points, spin-polarised): 4.3 min on 16 vCPUs (AMD EPYC)."]}}